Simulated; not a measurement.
{"formula": "Rb6Si2OS6", "space_group": "P2_1/c", "property": "electric field gradients and quadrupole couplings", "method": {"name": "r²SCAN+rVV10", "program": "dft", "known_error": "In our tests on 74 crystals, 83 quadrupole couplings of various elements lay typically 10% from the measured ones, and within 25% four times in five, though small ones can be far off."}, "notes": ["The gradients are for atoms at rest. Vzz is the tensor's principal value of largest size. A coupling is the size of eQVzz/h, for the isotope's tabulated quadrupole moment Q (Stone, IAEA, INDC(NDS)-0833, 2021). A site's number counts its element's sites in the structure's order.", "The remaining notes are on the crystal's structure and ground state.", "The gap in r²SCAN+rVV10 is typically 20 to 30% too narrow, by our tests."], "caution": "Some of these results are doubtful; see the notes after them.", "structure": {"cell": {"a": 8.859, "b": 11.994, "c": 8.605, "beta": 111.19}, "sites": [["Rb", "4e", 0.0519, 0.2203, 0.696], ["Rb", "4e", 0.2677, 0.5611, 0.2759], ["Rb", "4e", 0.4962, 0.1707, 0.4919], ["Si", "4e", 0.1801, 0.5103, 0.6458], ["O", "2a", 0, 0, 0], ["S", "4e", 0.1583, 0.021, 0.38], ["S", "4e", 0.2553, 0.6762, 0.6273], ["S", "4e", 0.325, 0.113, 0.0896]], "relaxed_in": "r²SCAN+rVV10", "starting_structure": "a guess, made by putting other elements into another crystal's structure, and relaxing or resizing it with learned potentials"}, "values": {"sites": {"Rb1": {"Vzz_1e21_V_per_m2": 4.52, "asymmetry": 0.85, "Vzz_axis": "at 65° to its shortest bond (to S)", "isotope": "87Rb", "quadrupole_coupling_size_MHz": 14.6, "highest_NQR_line_MHz": 8.12}, "Rb2": {"Vzz_1e21_V_per_m2": -4.28, "asymmetry": 0.5, "Vzz_axis": "at 32° to its shortest bond (to S)", "isotope": "87Rb", "quadrupole_coupling_size_MHz": 13.8, "highest_NQR_line_MHz": 7.18}, "Rb3": {"Vzz_1e21_V_per_m2": -5.47, "asymmetry": 0.69, "Vzz_axis": "at 16° to its shortest bond (to S)", "isotope": "87Rb", "quadrupole_coupling_size_MHz": 17.6, "highest_NQR_line_MHz": 9.5}, "Si": {"Vzz_1e21_V_per_m2": 0.85, "asymmetry": 0.2}, "O": {"Vzz_1e21_V_per_m2": 9.85, "asymmetry": 0.11, "isotope": "17O", "quadrupole_coupling_size_MHz": 6.09, "highest_NQR_line_MHz": 1.82}, "S1": {"Vzz_1e21_V_per_m2": 10.6, "asymmetry": 0.19, "isotope": "33S", "quadrupole_coupling_size_MHz": 17.7, "highest_NQR_line_MHz": 8.91}, "S2": {"Vzz_1e21_V_per_m2": 10.7, "asymmetry": 0.15, "isotope": "33S", "quadrupole_coupling_size_MHz": 18.0, "highest_NQR_line_MHz": 9.05}, "S3": {"Vzz_1e21_V_per_m2": 10.5, "asymmetry": 0.07, "isotope": "33S", "quadrupole_coupling_size_MHz": 17.6, "highest_NQR_line_MHz": 8.82}}}, "ground_state": {"method": "r²SCAN+rVV10", "program": "dft", "energy_above_hull_meV_per_atom": 0, "magnetic_order": "none"}, "notes_on_the_results": {"notes": ["Where the asymmetry is near 1, Vzz's sign and axis say little."]}, "run_times": {"this_property": ["r²SCAN+rVV10 single point with electric field gradients (30 atoms, 48 k-points): 36 s on 16 vCPUs (Intel Xeon)."]}}